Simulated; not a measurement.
{"formula": "InPu2Br6", "space_group": "P-31m", "property": "Bader charges", "method": {"name": "r²SCAN+U (U = 1 eV on Pu), with Bader's analysis of the density", "program": "our DFT code", "known_error": "In our tests on over 100 crystals, our DFT code's and VASP's mean charges of an element differed by 0.01 e in the median, and by about 0.3 e at most, in perchlorates, where our DFT code's match a calculation with all the electrons."}, "notes": ["A Bader charge is not an oxidation state: in a salt it's usually smaller, and in an alloy it also counts how the atoms share the space.", "Our own script averages the atoms' charges, and gives any maximum of the density on a bond between two like atoms of a non-metal or metalloid to those atoms.", "The values leave out spin–orbit coupling.", "The remaining notes are on the crystal's structure and ground state.", "An order of f orbitals can distort a crystal far more here than it really does.", "r²SCAN+U can choose the wrong magnetic order, or give one to a crystal that really has none."], "caution": "The crystal's structure or ground state is in some doubt; see the notes after the results.", "values": {"mean_charges_e": {"In": 0.79, "Pu": 1.75, "Br": -0.71}, "mean_basin_volumes_Å3": {"In": 33.8, "Pu": 23.3, "Br": 43.3}}, "structure": {"cell": {"a": 7.634, "c": 6.982}, "sites": [["In", "1a", 0, 0, 0], ["Pu", "2d", "1/3", "2/3", 0.5], ["Br", "6k", 0.3644, 0, 0.2595]], "relaxed_in": "r²SCAN+U (U = 1 eV on Pu)", "starting_structure": "a calculated one from the Alexandria database"}, "ground_state": {"method": "r²SCAN+U", "program": "our DFT code", "energy_above_hull_meV_per_atom": 56, "magnetic_order": "ferromagnetic", "kind_of_order_is_decided_in_this_method": false}, "notes_on_the_results": {"notes": ["The basins leave out 3% of the cell, where the density is under 0.001 electrons per bohr³.", "The remaining notes are on the crystal's structure and ground state.", "The ground state's moments on plutonium are the spins alone, without the orbital moments that spin–orbit coupling brings. The real moments on plutonium, and their order, may be quite different, or they may vanish.", "The magnetic order is undecided, since the lowest states are too close to rank with confidence.", "An order of the f orbitals strains the crystal by up to 1.6% and shifts atoms by up to 0.05 Å, which is averaged out in the structure that is given."]}, "run_times": {"this_property": ["Our DFT code, r²SCAN+U single point with Bader charges (9 atoms, 120 k-points, spin-polarised): 52 s on 16 vCPUs (Intel Xeon)."]}}